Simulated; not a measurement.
{"formula": "Y2TiIr2", "space_group": "C2/c", "property": "Bader charges", "method": {"name": "r²SCAN, with Bader's analysis of the density", "program": "our DFT code", "known_error": "In our tests on over 100 crystals, our DFT code's and VASP's mean charges of an element differed by 0.01 e in the median, and by about 0.3 e at most, in perchlorates, where our DFT code's match a calculation with all the electrons."}, "notes": ["A Bader charge is not an oxidation state: in a salt it's usually smaller, and in an alloy it also counts how the atoms share the space.", "Our own script averages the atoms' charges, and gives any maximum of the density on a bond between two like atoms of a non-metal or metalloid to those atoms.", "Electrons between the atoms, as in an electride, count as an atom's unless the density has a maximum there.", "The values leave out spin–orbit coupling."], "structure": {"cell": {"a": 10.052, "b": 5.658, "c": 7.596, "beta": 102.42}, "sites": [["Y", "8f", 0.1464, 0.1332, 0.1456], ["Ti", "4e", 0, 0.6039, 0.25], ["Ir", "8f", 0.1338, 0.3576, 0.5003]], "relaxed_in": "r²SCAN", "starting_structure": "a calculated one from the Alexandria database"}, "values": {"mean_charges_e": {"Y": 1.64, "Ti": 1.05, "Ir": -2.17}, "mean_basin_volumes_Å3": {"Y": 16.1, "Ti": 13.9, "Ir": 29.7}}, "ground_state": {"method": "r²SCAN", "program": "our DFT code", "energy_above_hull_meV_per_atom": 25, "magnetic_order": "none"}, "run_times": {"this_property": ["Our DFT code, r²SCAN single point with Bader charges (10 atoms, 450 k-points): 16 s on 16 vCPUs (AMD EPYC)."]}}